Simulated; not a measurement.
{"material": "amorphous Ti₀.₈Sc₀.₂O₁.₉ on InAs", "family": "amorphous insulators on silicon, germanium and other cubic channels", "design": {"channel": "InAs", "host": "Ti", "guest": "Sc", "share": 0.2, "nitrogen": 0}, "what": "one periodic stack of amorphous Ti₀.₈Sc₀.₂O₁.₉ and InAs(001), with two interfaces", "formula": "In48Sc10Ti40As40O107", "method": "A stack is periodic, with two abrupt interfaces on InAs(001), and has no native oxide, interlayer, hydrogen or fixed charge. Both of the channel's faces end in In. The insulator has just enough extra anions to take the electrons of the faces' cut bonds. The insulator was melted and quenched between the faces by the learned potential PET-MAD, with every mass set to 25 u, under restraints that keep the channel whole, its back bonds free of anions, the anions apart and the film unpolarised. Then r²SCAN relaxed it for up to about eight steps at one k-point, with the channel's inner planes held, and lined up the two sides by the potentials at their atoms. The insulator's edges are medians over 6 cells of the glass alone, which PET-MAD quenched and r²SCAN relaxed. They are from PBE0 with 1/ε∞ of exact exchange, in one snapshot of PET-MAD's zero-point and 300 K vibrations. The channel's edges are HSE06's at r²SCAN's lattice, with the valence edge raised as spin–orbit coupling raises r²SCAN's. The code is our DFT code, but for the channel's lattice and spin–orbit shift and the glass's ε∞, which are VASP's.", "check_against_measurements": {"summary": "This method failed its check, against internal photoemission from one group on 12 channels and photoemission from seven groups on silicon. Between channels, a change in the insulator's conduction edge over the channel's valence edge was 0.68 eV off (root mean square), where 0.5 was allowed and predicting no change gives 0.70. A change of insulator was 0.69 eV off for electrons, against 0.64, and 0.87 for holes, against 0.92. Without silica, both were about twice as far off as predicting no change. Against internal photoemission, the conduction edges of insulators other than silica lay 0.5 eV too low on silicon, on average, and 0.5 eV too high on germanium. Barriers for holes were 0.7 eV too high on average, and Al₂O₃'s and HfO₂'s on silicon 0.9 to 2.3 eV too high. Nine of the alloy channels weren't compared, SiGe among them. The channel's gap, which the barrier for electrons subtracts, is unchecked, as are the density, the permittivity and the bonds.", "properties": {}}, "caveats": ["The potential feels no long-range field, and it sets where the ions near the interface end up, and so the interface's dipole. Melting eight pairs again in r²SCAN moved their mean barriers by up to 0.7 eV, and the standard errors leave that out.", "A stack has a gap if r²SCAN gives it over 0.3 eV at its one k-point. The others are averaged in, and the mean is unsound if they are the majority.", "By our own rule, a cell is partly crystallised if its cations' strongest Bragg peak is over half a perfect crystal's. Glassy ones have 0.15 to 0.4 of it, and some lie between.", "The hybrid's gaps of these glasses can miss those of real films by about 2 eV either way. Silica's is 9.9 eV against a measured 8.9 (Afanas'ev and Stesmans, 2000)."], "this_stack": {"electron_barrier_ev": 2.49, "hole_barrier_ev": 2.045, "r2scan_gap_at_one_k_point_ev": 1.272}, "mean_of_all_stacks": {"electron_barrier_ev": 2.13, "hole_barrier_ev": 2.405, "percent_with_a_gap": 100.0}, "partly_crystallised": false, "strongest_bragg_peak_of_the_cations": 0.179, "mean_atom_of_the_channel_faces": {"bonds_to_insulator_anions": 2.375, "bonds_to_insulator_cations": 0.5, "bonds_along_the_face": 0.0, "share_with_under_four_bonds": 0.0}, "largest_force_left_ev_angstrom": 0.143, "quench_ps": 14.1, "structure_from_learned_potential": {"lattice_angstrom": [[12.219, 0.0, 0.0], [0.0, 12.219, 0.0], [0.0, 0.0, 32.291]], "sites_fractional": [["In", 0.996, 0.0203, 0.46], ["In", 0.2279, 0.2427, 0.4579], ["In", 0.9916, 0.5077, 0.4843], ["In", 0.2407, 0.7396, 0.4747], ["In", 0.5279, 0.0391, 0.4856], ["In", 0.7692, 0.279, 0.4667], ["In", 0.4726, 0.4962, 0.4741], ["In", 0.766, 0.765, 0.4691], ["As", 0.1124, 0.3947, 0.4251], ["As", 0.3885, 0.1263, 0.4276], ["As", 0.1305, 0.8777, 0.427], ["As", 0.3721, 0.6306, 0.424], ["As", 0.6244, 0.3961, 0.4255], ["As", 0.864, 0.1385, 0.4178], ["As", 0.6159, 0.8858, 0.433], ["As", 0.8804, 0.6244, 0.4271], ["In", 0.0047, 0.2581, 0.3767], ["In", 0.258, 0.0017, 0.3793], ["In", 0.004, 0.7522, 0.3791], ["In", 0.2498, 0.5026, 0.3775], ["In", 0.5083, 0.257, 0.3792], ["In", 0.7421, 0.996, 0.3783], ["In", 0.502, 0.7557, 0.3794], ["In", 0.7549, 0.5062, 0.3773], ["As", 0.125, 0.125, 0.3311], ["As", 0.375, 0.375, 0.3311], ["As", 0.125, 0.625, 0.3311], ["As", 0.375, 0.875, 0.3311], ["As", 0.625, 0.125, 0.3311], ["As", 0.875, 0.375, 0.3311], ["As", 0.625, 0.625, 0.3311], ["As", 0.875, 0.875, 0.3311], ["In", 0.0, 0.0, 0.2838], ["In", 0.25, 0.25, 0.2838], ["In", 0.0, 0.5, 0.2838], ["In", 0.25, 0.75, 0.2838], ["In", 0.5, 0.0, 0.2838], ["In", 0.75, 0.25, 0.2838], ["In", 0.5, 0.5, 0.2838], ["In", 0.75, 0.75, 0.2838], ["As", 0.125, 0.375, 0.2365], ["As", 0.375, 0.125, 0.2365], ["As", 0.125, 0.875, 0.2365], ["As", 0.375, 0.625, 0.2365], ["As", 0.625, 0.375, 0.2365], ["As", 0.875, 0.125, 0.2365], ["As", 0.625, 0.875, 0.2365], ["As", 0.875, 0.625, 0.2365], ["In", 0.0, 0.25, 0.1892], ["In", 0.25, 0.0, 0.1892], ["In", 0.0, 0.75, 0.1892], ["In", 0.25, 0.5, 0.1892], ["In", 0.5, 0.25, 0.1892], ["In", 0.75, 0.0, 0.1892], ["In", 0.5, 0.75, 0.1892], ["In", 0.75, 0.5, 0.1892], ["As", 0.125, 0.125, 0.1419], ["As", 0.375, 0.375, 0.1419], ["As", 0.125, 0.625, 0.1419], ["As", 0.375, 0.875, 0.1419], ["As", 0.625, 0.125, 0.1419], ["As", 0.875, 0.375, 0.1419], ["As", 0.625, 0.625, 0.1419], ["As", 0.875, 0.875, 0.1419], ["In", 0.997, 0.0037, 0.0972], ["In", 0.2499, 0.2465, 0.0969], ["In", 0.0008, 0.5021, 0.0938], ["In", 0.2489, 0.748, 0.0993], ["In", 0.509, 0.9959, 0.0935], ["In", 0.7454, 0.2519, 0.0953], ["In", 0.5078, 0.4945, 0.0921], ["In", 0.7439, 0.7511, 0.0924], ["As", 0.1281, 0.3682, 0.0493], ["As", 0.3744, 0.12, 0.0492], ["As", 0.1255, 0.8734, 0.0556], ["As", 0.3707, 0.63, 0.0529], ["As", 0.6315, 0.368, 0.0433], ["As", 0.8718, 0.1249, 0.0509], ["As", 0.6245, 0.8748, 0.0398], ["As", 0.8738, 0.6282, 0.0451], ["In", 0.9847, 0.2602, 0.005], ["In", 0.2753, 0.9637, 0.0092], ["In", 0.9901, 0.7788, 0.0049], ["In", 0.269, 0.4889, 0.0074], ["In", 0.4713, 0.2621, 0.9998], ["In", 0.7695, 0.9963, 0.9986], ["In", 0.4765, 0.7493, 0.9976], ["In", 0.7854, 0.4868, 0.9932], ["O", 0.2692, 0.5428, 0.6433], ["O", 0.864, 0.2654, 0.5826], ["O", 0.218, 0.9958, 0.5288], ["O", 0.5781, 0.9886, 0.6262], ["Sc", 0.8768, 0.3854, 0.9128], ["Ti", 0.156, 0.5482, 0.7777], ["O", 0.3589, 0.8531, 0.9717], ["O", 0.4518, 0.6248, 0.9414], ["Sc", 0.2649, 0.8639, 0.9148], ["O", 0.3069, 0.4426, 0.4993], ["O", 0.2571, 0.2268, 0.5225], ["O", 0.735, 0.0598, 0.9426], ["O", 0.6163, 0.1115, 0.7896], ["O", 0.4422, 0.2705, 0.8062], ["O", 0.1608, 0.432, 0.817], ["Ti", 0.8704, 0.926, 0.534], ["O", 0.8578, 0.2568, 0.789], ["O", 0.7918, 0.8868, 0.6974], ["Ti", 0.1703, 0.4209, 0.8715], ["O", 0.6419, 0.1672, 0.5831], ["O", 0.3929, 0.1966, 0.9484], ["O", 0.2332, 0.4865, 0.7318], ["Ti", 0.7004, 0.986, 0.664], ["Ti", 0.034, 0.0114, 0.95], ["O", 0.899, 0.5612, 0.5368], ["Ti", 0.4978, 0.3515, 0.7655], ["O", 0.2313, 0.3391, 0.6708], ["Ti", 0.3785, 0.9926, 0.8476], ["O", 0.093, 0.5614, 0.8816], ["O", 0.6763, 0.8897, 0.7733], ["Ti", 0.5938, 0.2709, 0.5402], ["O", 0.4922, 0.3502, 0.5082], ["O", 0.5323, 0.7162, 0.7679], ["O", 0.4773, 0.4435, 0.6583], ["O", 0.4443, 0.1291, 0.8637], ["O", 0.457, 0.8953, 0.7267], ["O", 0.1387, 0.612, 0.4986], ["O", 0.0531, 0.2892, 0.7283], ["O", 0.6393, 0.3294, 0.8025], ["O", 0.4086, 0.6206, 0.705], ["O", 0.4647, 0.0036, 0.5456], ["O", 0.7839, 0.096, 0.6483], ["Ti", 0.1193, 0.4031, 0.7043], ["O", 0.2351, 0.644, 0.8062], ["Ti", 0.3564, 0.3259, 0.5386], ["O", 0.0543, 0.1609, 0.9572], ["O", 0.6967, 0.3768, 0.5502], ["O", 0.398, 0.8798, 0.8792], ["O", 0.8138, 0.6622, 0.6138], ["O", 0.6174, 0.7309, 0.6871], ["O", 0.8914, 0.2151, 0.8992], ["O", 0.4026, 0.3441, 0.72], ["Ti", 0.8152, 0.8985, 0.7526], ["O", 0.6696, 0.5647, 0.8199], ["O", 0.2658, 0.0425, 0.892], ["Sc", 0.7335, 0.1924, 0.7448], ["O", 0.4221, 0.4242, 0.9857], ["O", 0.4791, 0.4919, 0.7792], ["O", 0.8032, 0.0498, 0.8516], ["Sc", 0.4758, 0.1053, 0.6021], ["O", 0.0851, 0.9942, 0.6031], ["O", 0.8599, 0.338, 0.9753], ["O", 0.927, 0.93, 0.9797], ["O", 0.8871, 0.3674, 0.5023], ["O", 0.2207, 0.8216, 0.5915], ["O", 0.1637, 0.9488, 0.9591], ["Ti", 0.5384, 0.3159, 0.6729], ["Ti", 0.9474, 0.5655, 0.6407], ["O", 0.9663, 0.0398, 0.529], ["O", 0.6473, 0.2115, 0.8773], ["Ti", 0.7639, 0.1284, 0.8946], ["O", 0.2565, 0.7033, 0.8978], ["O", 0.0482, 0.7249, 0.9496], ["O", 0.148, 0.214, 0.596], ["Ti", 0.0759, 0.8427, 0.6081], ["Ti", 0.3539, 0.4924, 0.6869], ["O", 0.7346, 0.8636, 0.6242], ["O", 0.8389, 0.0474, 0.7587], ["O", 0.0366, 0.359, 0.8977], ["Ti", 0.4946, 0.7416, 0.7154], ["O", 0.1015, 0.45, 0.558], ["Ti", 0.1456, 0.7951, 0.7026], ["Ti", 0.8885, 0.6879, 0.5673], ["Ti", 0.3309, 0.1759, 0.8999], ["O", 0.0246, 0.4852, 0.7413], ["O", 0.46, 0.6392, 0.8526], ["O", 0.451, 0.1964, 0.6568], ["O", 0.0231, 0.6669, 0.6079], ["O", 0.5648, 0.797, 0.5584], ["O", 0.2113, 0.2656, 0.8888], ["O", 0.2124, 0.8949, 0.7359], ["Sc", 0.3195, 0.2077, 0.6959], ["O", 0.1394, 0.8574, 0.8672], ["O", 0.6012, 0.2909, 0.7255], ["O", 0.8782, 0.7635, 0.7617], ["Ti", 0.2904, 0.6827, 0.6202], ["Ti", 0.9188, 0.3504, 0.749], ["O", 0.4293, 0.7109, 0.612], ["O", 0.6383, 0.0479, 0.7121], ["O", 0.8282, 0.298, 0.7124], ["Ti", 0.3677, 0.6089, 0.8935], ["Ti", 0.2169, 0.5202, 0.536], ["O", 0.8745, 0.4661, 0.6095], ["O", 0.6681, 0.3095, 0.6448], ["Ti", 0.8443, 0.4023, 0.5587], ["O", 0.2522, 0.9903, 0.8119], ["O", 0.9093, 0.531, 0.9437], ["Ti", 0.3287, 0.9671, 0.7575], ["O", 0.8107, 0.4228, 0.8602], ["Ti", 0.5706, 0.9814, 0.7589], ["O", 0.7322, 0.9764, 0.5477], ["Ti", 0.5416, 0.5197, 0.9679], ["Ti", 0.5347, 0.6084, 0.8058], ["Ti", 0.752, 0.2171, 0.6152], ["O", 0.8756, 0.8985, 0.4784], ["O", 0.0267, 0.0283, 0.8959], ["O", 0.0547, 0.4584, 0.6557], ["O", 0.963, 0.8346, 0.5678], ["O", 0.0477, 0.8444, 0.6633], ["Ti", 0.0479, 0.2042, 0.8934], ["O", 0.4552, 0.9658, 0.7989], ["Ti", 0.1867, 0.0885, 0.6239], ["Sc", 0.9105, 0.105, 0.8112], ["O", 0.3505, 0.0996, 0.7409], ["Sc", 0.7688, 0.7363, 0.6668], ["O", 0.354, 0.8064, 0.5213], ["O", 0.3224, 0.0319, 0.6047], ["O", 0.0095, 0.9659, 0.8077], ["O", 0.8877, 0.6246, 0.6899], ["Sc", 0.1131, 0.1249, 0.538], ["O", 0.6373, 0.1775, 0.4984], ["O", 0.5929, 0.614, 0.0044], ["O", 0.5037, 0.5987, 0.5234], ["Ti", 0.4461, 0.7035, 0.5524], ["O", 0.6635, 0.4629, 0.947], ["O", 0.4585, 0.2438, 0.5698], ["O", 0.2531, 0.7533, 0.6696], ["O", 0.0245, 0.625, 0.8025], ["Sc", 0.1321, 0.6992, 0.8479], ["O", 0.3003, 0.41, 0.5783], ["O", 0.3045, 0.4747, 0.8878], ["Ti", 0.6414, 0.9026, 0.5823], ["Ti", 0.7489, 0.4403, 0.8126], ["O", 0.1998, 0.1089, 0.6763], ["O", 0.0859, 0.6811, 0.7314], ["Ti", 0.0486, 0.5832, 0.9361], ["O", 0.7932, 0.7664, 0.5336], ["O", 0.0961, 0.1499, 0.4782], ["Ti", 0.3168, 0.931, 0.5565], ["Ti", 0.9467, 0.6292, 0.7528], ["O", 0.8428, 0.4853, 0.7707], ["O", 0.1517, 0.5144, 0.9648], ["Ti", 0.1132, 0.9914, 0.8422], ["Sc", 0.1661, 0.3815, 0.612], ["O", 0.2926, 0.6296, 0.5627], ["Ti", 0.5663, 0.2054, 0.8295], ["O", 0.0605, 0.1573, 0.8404]]}, "structure_after_r2scan": {"lattice_angstrom": [[12.219, 0.0, 0.0], [0.0, 12.219, 0.0], [0.0, 0.0, 32.291]], "sites_fractional": [["In", 0.9964, 0.0116, 0.4579], ["In", 0.2296, 0.2399, 0.453], ["In", 0.9971, 0.5001, 0.4891], ["In", 0.2373, 0.7337, 0.4736], ["In", 0.5218, 0.0336, 0.4824], ["In", 0.7673, 0.2725, 0.4668], ["In", 0.473, 0.4931, 0.473], ["In", 0.7622, 0.7601, 0.4739], ["As", 0.1099, 0.3944, 0.4251], ["As", 0.389, 0.1232, 0.4245], ["As", 0.1305, 0.871, 0.4254], ["As", 0.3704, 0.6273, 0.4233], ["As", 0.6261, 0.3933, 0.4256], ["As", 0.8622, 0.1331, 0.418], ["As", 0.6165, 0.88, 0.4333], ["As", 0.8801, 0.6199, 0.4308], ["In", 0.0024, 0.256, 0.3777], ["In", 0.2552, 0.9995, 0.3788], ["In", 0.9983, 0.7465, 0.3801], ["In", 0.2474, 0.5004, 0.3776], ["In", 0.509, 0.2573, 0.3788], ["In", 0.7395, 0.9926, 0.3787], ["In", 0.5004, 0.7532, 0.3798], ["In", 0.7563, 0.5072, 0.3784], ["As", 0.125, 0.125, 0.3311], ["As", 0.375, 0.375, 0.3311], ["As", 0.125, 0.625, 0.3311], ["As", 0.375, 0.875, 0.3311], ["As", 0.625, 0.125, 0.3311], ["As", 0.875, 0.375, 0.3311], ["As", 0.625, 0.625, 0.3311], ["As", 0.875, 0.875, 0.3311], ["In", 0.0, 0.0, 0.2838], ["In", 0.25, 0.25, 0.2838], ["In", 0.0, 0.5, 0.2838], ["In", 0.25, 0.75, 0.2838], ["In", 0.5, 0.0, 0.2838], ["In", 0.75, 0.25, 0.2838], ["In", 0.5, 0.5, 0.2838], ["In", 0.75, 0.75, 0.2838], ["As", 0.125, 0.375, 0.2365], ["As", 0.375, 0.125, 0.2365], ["As", 0.125, 0.875, 0.2365], ["As", 0.375, 0.625, 0.2365], ["As", 0.625, 0.375, 0.2365], ["As", 0.875, 0.125, 0.2365], ["As", 0.625, 0.875, 0.2365], ["As", 0.875, 0.625, 0.2365], ["In", 0.0, 0.25, 0.1892], ["In", 0.25, 0.0, 0.1892], ["In", 0.0, 0.75, 0.1892], ["In", 0.25, 0.5, 0.1892], ["In", 0.5, 0.25, 0.1892], ["In", 0.75, 0.0, 0.1892], ["In", 0.5, 0.75, 0.1892], ["In", 0.75, 0.5, 0.1892], ["As", 0.125, 0.125, 0.1419], ["As", 0.375, 0.375, 0.1419], ["As", 0.125, 0.625, 0.1419], ["As", 0.375, 0.875, 0.1419], ["As", 0.625, 0.125, 0.1419], ["As", 0.875, 0.375, 0.1419], ["As", 0.625, 0.625, 0.1419], ["As", 0.875, 0.875, 0.1419], ["In", 0.0001, 0.0012, 0.0966], ["In", 0.2523, 0.2438, 0.096], ["In", 0.003, 0.5001, 0.0932], ["In", 0.2515, 0.7453, 0.0984], ["In", 0.5092, 0.9962, 0.0929], ["In", 0.7486, 0.2493, 0.0943], ["In", 0.5097, 0.4928, 0.092], ["In", 0.7464, 0.7493, 0.0914], ["As", 0.1315, 0.3674, 0.0479], ["As", 0.3767, 0.119, 0.0467], ["As", 0.1295, 0.8719, 0.0541], ["As", 0.3742, 0.6274, 0.0514], ["As", 0.6351, 0.368, 0.0423], ["As", 0.8765, 0.1225, 0.0491], ["As", 0.6289, 0.8759, 0.0389], ["As", 0.8779, 0.6262, 0.0437], ["In", 0.9908, 0.2565, 0.0029], ["In", 0.281, 0.958, 0.0074], ["In", 0.997, 0.7748, 0.003], ["In", 0.2754, 0.4846, 0.0053], ["In", 0.4779, 0.2606, 0.9981], ["In", 0.7777, 0.9927, 0.996], ["In", 0.484, 0.7464, 0.9971], ["In", 0.7923, 0.4832, 0.9911], ["O", 0.2866, 0.5451, 0.6425], ["O", 0.8638, 0.2503, 0.5782], ["O", 0.2076, 0.9905, 0.5278], ["O", 0.5895, 0.9667, 0.6174], ["Sc", 0.8851, 0.3812, 0.911], ["Ti", 0.1708, 0.5485, 0.7739], ["O", 0.3665, 0.849, 0.9697], ["O", 0.4602, 0.6196, 0.9392], ["Sc", 0.2748, 0.8586, 0.9131], ["O", 0.308, 0.444, 0.4993], ["O", 0.257, 0.2253, 0.5176], ["O", 0.7485, 0.0533, 0.9388], ["O", 0.6222, 0.1065, 0.7854], ["O", 0.4577, 0.2745, 0.8047], ["O", 0.1704, 0.4318, 0.8142], ["Ti", 0.8819, 0.9238, 0.5348], ["O", 0.8774, 0.258, 0.7886], ["O", 0.8054, 0.8869, 0.6958], ["Ti", 0.1775, 0.4186, 0.8688], ["O", 0.636, 0.1548, 0.579], ["O", 0.4049, 0.1964, 0.9449], ["O", 0.2472, 0.4811, 0.7283], ["Ti", 0.7022, 0.9696, 0.6596], ["Ti", 0.0411, 0.0081, 0.9478], ["O", 0.8904, 0.5602, 0.5369], ["Ti", 0.5106, 0.3442, 0.7603], ["O", 0.237, 0.3326, 0.6653], ["Ti", 0.3868, 0.9874, 0.8451], ["O", 0.1017, 0.5584, 0.8795], ["O", 0.6889, 0.8863, 0.7701], ["Ti", 0.5885, 0.2614, 0.5381], ["O", 0.4883, 0.3467, 0.5073], ["O", 0.5401, 0.7144, 0.7683], ["O", 0.4888, 0.4333, 0.6548], ["O", 0.4527, 0.1259, 0.8598], ["O", 0.4589, 0.8864, 0.7254], ["O", 0.1391, 0.6098, 0.4997], ["O", 0.0667, 0.2853, 0.7253], ["O", 0.661, 0.3172, 0.7955], ["O", 0.4267, 0.6153, 0.702], ["O", 0.4449, 0.0077, 0.5395], ["O", 0.7842, 0.0809, 0.6429], ["Ti", 0.133, 0.399, 0.7008], ["O", 0.2483, 0.6447, 0.8024], ["Ti", 0.3549, 0.3203, 0.5378], ["O", 0.0608, 0.1591, 0.9541], ["O", 0.694, 0.3652, 0.5481], ["O", 0.4054, 0.8733, 0.8761], ["O", 0.815, 0.6451, 0.6165], ["O", 0.6307, 0.7361, 0.6884], ["O", 0.9001, 0.2116, 0.8956], ["O", 0.411, 0.3338, 0.7164], ["Ti", 0.8279, 0.8994, 0.7506], ["O", 0.6813, 0.5597, 0.8162], ["O", 0.2774, 0.0389, 0.8905], ["Sc", 0.7462, 0.2035, 0.7485], ["O", 0.4293, 0.4221, 0.9839], ["O", 0.4991, 0.4871, 0.7707], ["O", 0.8115, 0.0473, 0.8475], ["Sc", 0.4794, 0.0883, 0.5988], ["O", 0.0793, 0.977, 0.6075], ["O", 0.8653, 0.3332, 0.9727], ["O", 0.9345, 0.9256, 0.977], ["O", 0.8865, 0.3621, 0.5016], ["O", 0.2195, 0.8096, 0.5903], ["O", 0.1712, 0.9467, 0.9566], ["Ti", 0.5468, 0.3034, 0.6686], ["Ti", 0.9478, 0.552, 0.6396], ["O", 0.9728, 0.0381, 0.5265], ["O", 0.658, 0.2093, 0.8735], ["Ti", 0.7742, 0.1245, 0.8913], ["O", 0.2679, 0.6981, 0.8945], ["O", 0.0635, 0.7189, 0.9493], ["O", 0.1438, 0.199, 0.5918], ["Ti", 0.0774, 0.8272, 0.6084], ["Ti", 0.3689, 0.4884, 0.6841], ["O", 0.7496, 0.8446, 0.6241], ["O", 0.8443, 0.051, 0.7567], ["O", 0.0435, 0.3547, 0.8937], ["Ti", 0.5049, 0.7388, 0.7151], ["O", 0.0944, 0.4399, 0.5523], ["Ti", 0.1565, 0.7857, 0.7021], ["Ti", 0.8851, 0.6805, 0.5697], ["Ti", 0.3405, 0.173, 0.8973], ["O", 0.0385, 0.481, 0.7386], ["O", 0.4688, 0.6222, 0.8494], ["O", 0.4574, 0.185, 0.6528], ["O", 0.0202, 0.6533, 0.6059], ["O", 0.5608, 0.8092, 0.5478], ["O", 0.2187, 0.2609, 0.8864], ["O", 0.216, 0.8925, 0.7344], ["Sc", 0.3255, 0.2005, 0.6918], ["O", 0.1496, 0.8529, 0.8649], ["O", 0.6109, 0.2805, 0.7207], ["O", 0.8896, 0.7585, 0.7563], ["Ti", 0.3032, 0.6829, 0.6188], ["Ti", 0.9376, 0.3501, 0.748], ["O", 0.44, 0.7182, 0.6072], ["O", 0.6298, 0.027, 0.7055], ["O", 0.8386, 0.3044, 0.7134], ["Ti", 0.3775, 0.6011, 0.8917], ["Ti", 0.2191, 0.5159, 0.5363], ["O", 0.8778, 0.4488, 0.6082], ["O", 0.6767, 0.296, 0.6406], ["Ti", 0.8415, 0.3901, 0.5578], ["O", 0.2602, 0.9877, 0.81], ["O", 0.9186, 0.5267, 0.9415], ["Ti", 0.3352, 0.9621, 0.7553], ["O", 0.8166, 0.419, 0.8585], ["Ti", 0.5792, 0.975, 0.7558], ["O", 0.7467, 0.9775, 0.5497], ["Ti", 0.5504, 0.5172, 0.9668], ["Ti", 0.5452, 0.5998, 0.8026], ["Ti", 0.7515, 0.1991, 0.61], ["O", 0.8808, 0.8859, 0.4803], ["O", 0.0348, 0.0221, 0.8936], ["O", 0.0616, 0.4493, 0.6524], ["O", 0.9671, 0.8224, 0.5661], ["O", 0.0501, 0.8192, 0.664], ["Ti", 0.0585, 0.2008, 0.8915], ["O", 0.4626, 0.9619, 0.7961], ["Ti", 0.1848, 0.0744, 0.6215], ["Sc", 0.9237, 0.1019, 0.8091], ["O", 0.3575, 0.0931, 0.7369], ["Sc", 0.7851, 0.7298, 0.6705], ["O", 0.3488, 0.8021, 0.5184], ["O", 0.3213, 0.0183, 0.6034], ["O", 0.0172, 0.9607, 0.8049], ["O", 0.8989, 0.6111, 0.6898], ["Sc", 0.1155, 0.1272, 0.5322], ["O", 0.6309, 0.1716, 0.4951], ["O", 0.6035, 0.6155, 0.0014], ["O", 0.5102, 0.6001, 0.5201], ["Ti", 0.4496, 0.7061, 0.548], ["O", 0.6705, 0.4604, 0.9445], ["O", 0.4528, 0.2323, 0.5675], ["O", 0.2672, 0.7523, 0.6689], ["O", 0.0371, 0.6224, 0.8014], ["Sc", 0.1451, 0.6951, 0.8458], ["O", 0.2899, 0.4019, 0.5774], ["O", 0.3127, 0.4688, 0.8854], ["Ti", 0.6671, 0.8754, 0.5773], ["Ti", 0.761, 0.436, 0.8101], ["O", 0.2017, 0.1049, 0.6729], ["O", 0.1045, 0.6699, 0.7314], ["Ti", 0.0585, 0.5781, 0.9344], ["O", 0.7786, 0.7689, 0.5404], ["O", 0.0977, 0.1453, 0.4718], ["Ti", 0.3132, 0.9283, 0.5533], ["Ti", 0.9566, 0.622, 0.7531], ["O", 0.8606, 0.4872, 0.7709], ["O", 0.1612, 0.5016, 0.9604], ["Ti", 0.1212, 0.9865, 0.84], ["Sc", 0.1538, 0.3618, 0.6076], ["O", 0.3001, 0.6233, 0.5619], ["Ti", 0.5752, 0.1984, 0.8268], ["O", 0.0724, 0.1498, 0.8385]]}, "definitions": "The barrier for holes is the channel's valence edge less the insulator's, and that for electrons is the insulator's conduction edge less the channel's. By our own rule, the glass's valence edge passes over one filled level for every 20 anions, which in oxides usually puts it 0.2 to 0.7 eV under the highest, and with nitrogen can put it further. Its conduction edge passes over up to as many empty levels that are spread over fewer than ten atoms.", "run_times": ["r²SCAN and HSE06 on the channel's crystal in our DFT code (8 atoms): 52 s on 16 vCPUs (AMD EPYC).", "melt, quench and vibrations of the glass with PET-MAD, 6 runs (116 atoms): 2,890 to 3,212 s each on 4 vCPUs (AMD EPYC).", "r²SCAN relaxation of the glass in our DFT code, 6 runs (116 atoms): 188 to 432 s each on 16 vCPUs (AMD EPYC, Intel Xeon).", "levels of the glass in our DFT code, once with HSE06 and twice with dielectric-dependent PBE0, 6 runs (116 atoms): 326 to 582 s each on 16 vCPUs (AMD EPYC, Intel Xeon).", "melt and quench of the insulator on the channel with PET-MAD, 10 runs (245 atoms): 967 to 2,155 s each on 16 vCPUs (AMD EPYC).", "r²SCAN relaxation of the stack in our DFT code, 10 runs (245 atoms): 308 to 577 s each on 16 vCPUs (AMD EPYC, Intel Xeon)."]}